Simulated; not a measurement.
{"formula": "Fe2As3P", "space_group": "Pm", "property": "band gap under pressure", "method": {"name": "r²SCAN, from cells of slightly less and more volume with the shape and atoms relaxed, at 0 K", "program": "dft", "known_error": "In our tests of r²SCAN on nine mostly stiff crystals without moments, the gap's dE/d ln V was on average 1.0 eV from the measured one and its dE/dP 7 meV per GPa, though a soft crystal's error per GPa can be many times that."}, "notes": ["The remaining notes are on the crystal's structure and ground state.", "r²SCAN puts the magnetic metals Cr, Fe and Co too low in energy beside many of their compounds, so one that has been made can seem unstable, most of all where that element is among its competing phases."], "caution": "Some of these results are doubtful; see the notes after them.", "values": {"gap_slope_with_pressure_meV_per_GPa": 5.4, "gap_slope_with_log_volume_eV": -0.84, "least_direct_gap_slope_with_log_volume_eV": -1.31, "hydrostatic_bulk_modulus_GPa": 156}, "structure": {"cell": {"a": 5.172, "b": 2.836, "c": 5.887, "beta": 90.7}, "sites": [["Fe", "1a", 0, 0, 0], ["Fe", "1b", 0.4813, 0.5, 0.4846], ["As", "1a", 0.165, 0, 0.6317], ["As", "1a", 0.808, 0, 0.3565], ["As", "1b", 0.6578, 0.5, 0.8638], ["P", "1b", 0.3063, 0.5, 0.1313]], "relaxed_in": "r²SCAN", "starting_structure": "a calculated one from the Open Quantum Materials Database"}, "ground_state": {"method": "r²SCAN", "program": "dft", "energy_above_hull_meV_per_atom": 26, "band_gap_eV": 0.46, "magnetic_order": "none"}, "notes_on_the_results": {"notes": ["With 2% less and more volume (steps of 0.02 in ln V), and the shape and atoms relaxed, the pressure changes by +3.27 and −2.98 GPa, which is a bulk modulus of 156 GPa. Each 1% of volume changes a by 0.24%, b by 0.44% and c by 0.32%, and the angles too.", "The r²SCAN gap changes by +17 meV when squeezed and by −17 meV when stretched, so dE/d ln V is −0.84 eV and dE/dP is 5.4 meV per GPa.", "The least direct gap changes by +26 meV when squeezed and by −26 meV when stretched, so its dE/d ln V is −1.31 eV and its dE/dP is 8.4 meV per GPa.", "A slope of under 1 eV in the volume is within the method's error, so even its sign is unsure.", "The remaining notes are on the crystal's structure and ground state.", "In r²SCAN, a gap as narrow as this crystal's is often half the real one, or less."]}, "run_times": {"this_property": ["r²SCAN relaxation in a fixed cell, 7 runs (6 atoms, 450 k-points): from 10 s (1 step) to 20 s (4 steps) on 16 vCPUs (AMD EPYC), summing to 1.8 min.", "r²SCAN single point with band energies, 3 runs (6 atoms, 252 k-points): from 17 s (bands at 98 k-points) to 19 s (bands at 100 k-points) on 4 vCPUs (AMD EPYC), summing to 54 s.", "Together these used 32 vCPU-minutes."]}}